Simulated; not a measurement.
{"material": "amorphous Sb₄₆Te₅₄", "family": "infrared chalcogenide glasses", "design": {"base": "Te", "second": "Sb", "second_percent": 46, "third": null, "third_percent": 0, "fourth": null, "fourth_percent": 0}, "nominal_atomic_percent": {"Sb": 46.0, "Te": 54.0}, "method": "One cell of this glass, which learned potentials quenched from the melt and DFT then relaxed. One cell's values scatter about the glass's. The melts were cooled under a load, which was chosen to bring six trial glasses near their measured densities. So fast a quench leaves more disorder than a real glass has, and the composition may really crystallise or unmix. The cells were relaxed in r²SCAN+rVV10 at one k-point, without spin, first by VASP and then more tightly by our DFT code, which moved this cell's atoms by up to 1.33 Å. The density, the neighbours, the spectrum and HSE06's levels are our DFT code's, of the cells as it left them. The moduli, the formation energy and any dielectric constant are VASP's, of the cells as VASP had left them. A cell counts as relaxed if no force is over 0.15 eV/Å. A learned potential proposes how the ions follow a strain or a field, and directions in which it slides are pinned. That can leave one cell's modulus a fifth too high. The moduli are Voigt's averages, an upper bound. Neighbours are counted within 0.4 Å of the sum of their covalent radii but not across four-membered rings, and their means are over the atoms. The mean bond length averages each kind of bond's median. The formation energy is from the elements' crystals and molecules, whose runs had their own cutoff and k-meshes, with no correction. The electrons' responses are plain r²SCAN's. The spectrum is our DFT code's, of independent electrons on a 2×2×2 mesh, with the empty bands raised by HSE06's shift. Tauc's line is fitted where α is 100,000 to 400,000 per cm. The index is at 1550 nm, from that spectrum alone. The index leaves out the defects' absorption, below the Tauc gap or under 0.25 eV in r²SCAN. A nearly gapless cell's index can be a fifth from the others'. In plain r²SCAN this cell's gap is 0.68 eV at Γ, but 0.51 eV on the spectrum's mesh, so a gap at Γ overstates its band gap.", "check_against_measurements": {"summary": "Against measurements on chalcogenide films and glasses, this method's mean error, and its root-mean-square error in a change, were: density 3% low and 4% (32 cases, and 1 with no value); Young's modulus 14% low and 20% (32 cases); index 7% high and 11% (18 cases); dielectric constant κ 4% high and 24% (8 cases, and 2 with no value); Tauc gap 22% low and 29% (27 cases). Over amorphous materials of all sorts, they were 1% high and 2% for 50 bond lengths, and 1% high and 13% for 53 coordination numbers. Between like materials the Tauc gap did no better than predicting no change. There were too few cases to judge dielectric constant κ. No formation energy or thermal conductivity was compared. The check didn't have our DFT code's relaxation, spectra and levels, so the errors with those are untested.", "properties": {"density": {"bar": "met", "least_change_taken_as_resolved": "10%"}, "Young's modulus": {"bar": "missed, with an error in a change of 20%, against a bar of 13% and 44% for predicting no change", "least_change_taken_as_resolved": "22%"}, "refractive index": {"bar": "missed, with an error in a change of 11%, against a bar of 3.5% and 22% for predicting no change", "least_change_taken_as_resolved": "13%"}, "mean bond length": {"bar": "missed, with an error in a change of 2.7% among films, against a bar of 2% and 22% for predicting no change", "least_change_taken_as_resolved": "4%"}, "mean coordination number": {"bar": "missed, with an error in a change of 13% (15% among films), against a bar of 10% and 69% for predicting no change", "least_change_taken_as_resolved": "17%"}}, "failed": {"Tauc gap, between like materials": "an error in a change of 29%, against a bar of 9% and 24% for predicting no change"}}, "atoms_in_the_cell": {"Sb": 46, "Te": 54}, "density_g_per_cm3": 5.832, "youngs_modulus_gpa": null, "mean_coordination": 2.74, "mean_bond_length_angstrom": 2.899, "formation_energy_ev_per_atom": 0.028, "refractive_index": 5.013, "tauc_gap_ev": 0.628, "bulk_modulus_gpa": null, "shear_modulus_gpa": null, "hse06_gap_between_levels_at_gamma_ev": 0.898, "failures": ["It gave no response to a field. As VASP had left it, its gap in r²SCAN is under 0.25 eV, which is too narrow for a finite field."], "structure_from_the_learned_potential": {"cubic_cell_side_angstrom": 14.956, "positions_angstrom": {"Sb": [[6.948, 0.447, 5.164], [9.237, 11.502, 5.968], [8.385, 8.568, 0.901], [4.698, 6.928, 13.638], [3.701, 10.008, 8.163], [13.225, 8.282, 9.68], [6.754, 4.644, 5.474], [14.359, 14.942, 11.403], [12.429, 12.388, 4.868], [11.207, 11.543, 2.343], [0.017, 13.642, 4.29], [2.674, 14.348, 9.531], [9.143, 8.81, 8.7], [13.987, 5.666, 8.477], [11.083, 4.441, 5.897], [10.845, 14.771, 4.355], [1.095, 6.89, 0.655], [0.856, 5.882, 4.318], [1.372, 12.799, 1.876], [11.489, 2.855, 2.065], [12.43, 7.529, 1.797], [5.335, 5.266, 7.914], [0.479, 1.998, 3.362], [7.736, 5.301, 9.494], [11.364, 8.911, 12.996], [4.692, 8.141, 2.675], [6.223, 13.992, 7.642], [1.279, 11.863, 6.236], [0.249, 9.64, 13.058], [0.912, 3.045, 14.176], [8.702, 2.583, 9.237], [1.999, 3.392, 10.247], [2.435, 8.048, 6.164], [11.472, 12.255, 9.193], [0.542, 12.467, 10.146], [7.322, 11.539, 12.677], [7.653, 4.029, 14.292], [9.664, 14.591, 14.221], [5.236, 12.126, 4.297], [5.326, 14.705, 12.368], [3.816, 10.76, 12.317], [7.485, 0.082, 1.13], [3.914, 2.756, 7.944], [3.896, 6.891, 10.885], [11.745, 4.043, 14.291], [12.373, 1.211, 8.096]], "Te": [[6.853, 6.448, 1.926], [5.284, 7.384, 5.338], [11.447, 3.74, 9.04], [1.829, 6.043, 8.173], [1.981, 9.156, 10.524], [13.08, 9.972, 0.284], [3.464, 14.229, 6.796], [12.97, 11.033, 11.59], [7.102, 8.548, 13.194], [2.853, 10.592, 4.038], [8.566, 2.527, 2.16], [0.108, 8.517, 2.971], [12.789, 1.909, 5.155], [5.245, 12.775, 14.462], [1.865, 5.458, 12.919], [14.753, 9.469, 6.542], [10.558, 8.891, 3.419], [13.94, 13.305, 7.723], [5.996, 4.502, 11.845], [11.568, 14.843, 10.749], [13.495, 13.563, 13.884], [10.433, 5.283, 3.191], [10.685, 7.221, 10.487], [4.824, 2.225, 4.95], [3.4, 14.538, 2.774], [9.498, 11.661, 14.451], [5.868, 1.387, 9.399], [14.299, 4.379, 2.114], [9.694, 2.685, 12.886], [0.324, 0.125, 0.444], [13.154, 6.455, 5.911], [4.769, 12.477, 10.224], [13.559, 7.089, 12.569], [6.396, 10.903, 6.6], [8.727, 12.667, 3.422], [8.951, 6.302, 6.672], [9.725, 13.91, 7.405], [2.908, 8.998, 14.845], [13.584, 2.83, 12.46], [1.623, 12.333, 13.038], [2.926, 2.29, 1.825], [2.987, 5.431, 2.207], [5.74, 8.7, 9.627], [11.601, 9.604, 7.489], [2.34, 1.409, 12.285], [8.034, 14.404, 11.695], [6.285, 10.488, 2.234], [0.28, 1.514, 8.788], [10.17, 6.67, 14.683], [11.69, 14.642, 1.627], [5.835, 1.814, 14.544], [8.802, 11.26, 10.074], [1.373, 3.339, 5.676], [8.624, 2.449, 6.366]]}}, "structure_relaxed_by_dft": {"cubic_cell_side_angstrom": 15.264, "positions_angstrom": {"Sb": [[7.516, 0.312, 5.318], [9.268, 11.688, 5.964], [8.529, 9.094, 0.906], [3.972, 6.454, 14.38], [3.013, 9.899, 9.214], [13.029, 8.271, 9.963], [6.731, 5.67, 5.699], [14.901, 15.213, 11.351], [12.984, 12.29, 4.568], [11.771, 11.304, 2.124], [0.033, 13.78, 3.884], [2.978, 14.485, 9.574], [9.13, 9.206, 8.956], [13.875, 5.641, 8.85], [11.221, 4.314, 6.132], [11.291, 14.629, 4.257], [0.907, 7.091, 1.343], [0.564, 5.453, 4.872], [1.538, 12.644, 1.71], [11.433, 2.959, 2.137], [12.334, 7.295, 2.169], [5.413, 5.744, 8.296], [0.885, 1.955, 2.865], [7.911, 5.41, 9.682], [11.824, 9.21, 13.61], [4.899, 8.665, 2.93], [6.459, 14.388, 7.804], [1.389, 12.478, 6.117], [0.391, 9.528, 12.975], [0.834, 2.976, 14.546], [8.556, 2.614, 9.268], [1.902, 3.612, 10.276], [2.697, 8.625, 6.583], [11.893, 12.543, 9.191], [0.61, 12.811, 9.961], [7.857, 11.795, 12.778], [7.643, 4.189, 14.625], [9.842, 15.198, 14.275], [5.073, 12.973, 4.013], [5.503, 15.045, 12.411], [4.455, 11.063, 12.919], [7.698, 0.216, 0.989], [3.987, 3.247, 8.133], [4.111, 6.554, 11.482], [11.993, 4.237, 14.803], [12.798, 1.227, 8.06]], "Te": [[6.867, 6.993, 1.725], [6.05, 8.428, 5.572], [11.768, 3.766, 9.278], [1.832, 6.032, 7.394], [1.299, 8.142, 10.597], [13.718, 9.532, 0.644], [3.849, 14.821, 6.781], [13.445, 11.167, 12.059], [7.511, 9.009, 13.501], [3.06, 11.022, 4.245], [8.556, 2.673, 2.149], [0.314, 8.37, 3.748], [13.034, 1.902, 5.358], [5.35, 13.286, 14.625], [1.392, 5.568, 13.535], [0.192, 10.032, 7.04], [10.776, 9.103, 3.619], [14.212, 13.704, 7.61], [6.17, 4.55, 11.99], [12.098, 14.902, 10.952], [13.289, 13.45, 14.837], [10.376, 5.288, 3.508], [10.476, 7.742, 11.011], [5.218, 1.557, 4.538], [3.314, 14.723, 2.436], [9.88, 12.257, 14.625], [5.865, 1.681, 9.544], [14.551, 4.266, 1.977], [9.845, 3.129, 13.241], [0.481, 14.618, 15.176], [13.256, 6.425, 6.218], [5.113, 12.709, 10.503], [13.507, 7.093, 12.742], [6.536, 11.693, 6.612], [9.219, 12.72, 3.314], [9.172, 6.417, 6.966], [10.222, 14.085, 7.295], [2.973, 8.923, 0.004], [13.624, 2.602, 13.158], [1.833, 12.029, 12.752], [3.221, 3.229, 1.681], [3.032, 5.72, 2.814], [5.392, 8.932, 10.558], [11.57, 9.61, 7.635], [2.529, 1.872, 12.397], [8.28, 14.964, 11.861], [6.112, 11.061, 2.013], [0.463, 1.419, 8.962], [10.337, 6.977, 0.067], [12.087, 15.253, 1.485], [5.974, 1.841, 14.714], [9.06, 11.805, 10.123], [1.564, 2.712, 5.443], [8.54, 2.72, 6.457]]}}, "structure_as_vasp_had_left_it": {"cubic_cell_side_angstrom": 15.206, "positions_angstrom": {"Sb": [[7.115, 0.487, 5.372], [9.271, 11.646, 6.015], [8.423, 8.765, 0.823], [4.545, 7.06, 13.989], [3.708, 10.123, 8.544], [13.336, 8.388, 9.806], [6.904, 4.84, 5.664], [14.604, 15.164, 11.522], [12.724, 12.477, 4.778], [11.436, 11.77, 2.274], [15.187, 13.782, 4.192], [2.727, 14.534, 9.676], [9.293, 8.934, 8.796], [14.166, 5.758, 8.647], [11.277, 4.45, 5.956], [11.145, 14.888, 4.454], [0.999, 6.893, 0.845], [0.669, 5.668, 4.602], [1.594, 12.889, 1.972], [11.64, 2.95, 2.088], [12.615, 7.645, 1.818], [5.446, 5.332, 8.118], [0.85, 1.874, 3.224], [7.835, 5.303, 9.748], [11.535, 9.028, 13.17], [4.91, 8.256, 2.861], [6.316, 14.412, 7.895], [1.241, 12.147, 6.285], [0.1, 9.8, 13.225], [0.865, 3.116, 14.307], [8.912, 2.613, 9.443], [1.831, 3.445, 10.286], [2.544, 8.355, 6.457], [11.657, 12.39, 9.265], [0.514, 12.704, 10.287], [7.475, 11.833, 12.811], [7.69, 4.142, 14.38], [9.882, 14.852, 14.478], [5.192, 12.414, 4.305], [5.381, 14.97, 12.521], [3.88, 11.031, 12.719], [7.737, 0.233, 1.182], [3.914, 2.856, 8.096], [3.996, 6.958, 11.132], [11.926, 4.131, 14.525], [12.623, 1.041, 8.086]], "Te": [[7.078, 6.609, 1.984], [5.529, 7.583, 5.535], [11.665, 3.644, 9.078], [1.74, 6.129, 8.107], [2.063, 9.175, 10.75], [13.353, 10.085, 0.21], [3.636, 14.442, 6.958], [13.152, 11.253, 11.76], [6.932, 8.811, 13.55], [2.917, 10.761, 4.188], [8.763, 2.695, 2.2], [0.056, 8.459, 3.109], [13.04, 1.731, 5.265], [5.327, 12.998, 14.632], [1.841, 5.553, 13.186], [15.15, 9.679, 6.815], [10.79, 9.186, 3.336], [14.143, 13.408, 7.855], [6.047, 4.479, 11.931], [11.823, 14.926, 10.872], [13.744, 14.151, 14.267], [10.623, 5.386, 3.246], [10.798, 7.362, 10.655], [5.085, 2.286, 4.932], [3.29, 14.894, 2.978], [9.617, 11.911, 14.641], [5.934, 1.548, 9.596], [14.594, 4.413, 2.312], [9.844, 2.802, 13.101], [0.703, 15.203, 0.394], [13.33, 6.512, 6.042], [4.868, 12.718, 10.564], [13.695, 7.2, 12.693], [6.509, 11.284, 6.653], [8.959, 12.756, 3.434], [9.242, 6.346, 6.819], [10.019, 14.165, 7.357], [2.797, 9.057, 15.121], [13.69, 2.898, 12.647], [1.538, 12.455, 13.235], [3.068, 2.86, 1.674], [3.094, 5.579, 2.354], [5.835, 8.889, 9.989], [11.755, 9.685, 7.591], [2.348, 1.587, 12.383], [8.122, 14.641, 11.941], [6.215, 10.713, 2.223], [0.316, 1.359, 8.889], [10.285, 6.873, 14.9], [11.936, 14.986, 1.499], [6.019, 1.838, 14.805], [8.972, 11.452, 10.14], [1.459, 3.13, 5.706], [8.786, 2.491, 6.564]]}}, "notes_on_the_results": {"why_null": "Values of youngs_modulus_gpa, bulk_modulus_gpa and shear_modulus_gpa that aren't known to be sound are left out."}, "run_times": ["melt and quench on a learned NEP in LAMMPS, and an anneal on PET-MAD-S 1.6, 6 runs (100 atoms): 1,187 to 1,518 s each on 4 vCPUs (AMD EPYC).", "r²SCAN+rVV10 relaxation in our DFT code, 6 runs (100 atoms): 64 to 255 s each on 8 vCPUs (AMD EPYC).", "r²SCAN optical spectrum and HSE06 levels in our DFT code, 6 runs (100 atoms): 132 to 226 s each on 16 vCPUs (AMD EPYC)."]}